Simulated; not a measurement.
{"formula": "InSb", "space_group": "F-43m", "property": "the optical frequencies, with the atoms that move in each", "method": {"name": "lattice dynamics at Γ, starting from the crystal as relaxed in r²SCAN+D3", "program": "our DFT code", "run_in": "r²SCAN+D3", "as_run": ["Our DFT code calculated the vibrations at Γ by perturbation theory in r²SCAN+D3, for the relaxed crystal."], "in_general": "The harmonic frequencies at the zone centre of the primitive cell are calculated in the ground state's own method and magnetic order, for a metal or an insulator. They leave out the longitudinal shift, anharmonicity and the rest of the zone, so they can't show that a crystal is stable. Against 15 or more crystals' measurements, r²SCAN's and HSE06's highest frequency was typically 2 or 3% off, more if soft. Our DFT code gives the force constants, or VASP the forces on displaced atoms, from which our own scripts take them. The scripts impose the crystal's symmetry and the acoustic sum rule, and find the modes."}, "notes": ["Our DFT code calculated the vibrations at Γ by perturbation theory in r²SCAN+D3, for the relaxed crystal."], "structure": {"cell": {"a": 6.522}, "sites": [["In", "4a", 0, 0, 0], ["Sb", "4c", 0.25, 0.25, 0.25]], "relaxed_in": "r²SCAN+D3", "starting_structure": "a measured one from the Crystallography Open Database"}, "values": {"lowest_optical_vibration_at_Γ_in_cm⁻¹": 178, "highest_vibration_at_Γ_without_the_longitudinal_shift_in_cm⁻¹": 178}, "notes_on_the_results": {"notes": ["Optical vibrations at Γ in cm⁻¹: 178 (×3). Its kinetic energy is 51% In and 49% Sb. In a polar crystal these are the transverse frequencies.", "Each element's frequency in cm⁻¹, if one of its atoms moved in every primitive cell, all in step, with the other atoms held, as a root mean square over sites and directions: In 128 and Sb 124. The root mean square of all the frequencies at Γ, with the three acoustic ones as zero, is 126 cm⁻¹."]}, "run_times": {"this_calculation": ["Our DFT code, r²SCAN+D3 DFPT Γ-point phonons with their ground state (2 atoms, 8×8×8 k-mesh): 25 s on 4 vCPUs (Intel Xeon)."]}}